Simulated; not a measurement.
{"formula": "Sr2PbF8", "space_group": "Cm", "property": "spin–orbit splittings at the band edges", "method": {"name": "r²SCAN with spin–orbit coupling", "program": "dft", "known_error": "In our tests on 11 semiconductors with no atom heavier than tellurium, r²SCAN's split-off energies were typically 5% under the measured ones (in Carrier and Wei, arXiv:cond-mat/0403409), while its gaps are usually too narrow, and its spin splittings have had only one test against measurement (Sakano et al., arXiv:1205.3005)."}, "notes": ["The bands, and so the gap, were made self-consistent with spin–orbit coupling, with no atom moved.", "Coordinates of k are in the reciprocal axes of the conventional cell.", "The remaining notes are on the crystal's structure and ground state.", "The gap of a halide in r²SCAN is typically 25 to 35% too narrow, by our tests."], "values": {"r²SCAN_gap_without_the_coupling_eV": 3.04, "r²SCAN_gap_with_the_coupling_eV": 3.07, "valence_top_at": "near k = (0.42, 0, −0.04)", "conduction_bottom_at": "Γ", "valence_spin_splitting_meV": 1, "conduction_spin_splitting_meV": 0, "conduction_spin_splitting_coefficient_α_eV_Å": "under 0.05"}, "structure": {"cell": {"a": 6.459, "b": 14.008, "c": 4.12, "beta": 126.39}, "sites": [["Sr", "4b", 0, 0.1742, 0], ["Pb", "2a", 0.4904, 0, 0.0639], ["F", "2a", 0.1755, 0, 0.1125], ["F", "2a", 0.6464, 0, 0.6988], ["F", "4b", 0.0066, 0.2773, 0.497], ["F", "4b", 0.2782, 0.396, 0.3069], ["F", "4b", 0.2788, 0.1202, 0.7493]], "relaxed_in": "r²SCAN", "starting_structure": "a calculated one from the Alexandria database"}, "ground_state": {"method": "r²SCAN", "program": "dft", "energy_above_hull_meV_per_atom": 33, "magnetic_order": "none"}, "notes_on_the_results": {"notes": ["Without the coupling, neither edge is a threefold level that lies clear of the other bands, so no split-off energy is given.", "Spins at the valence edge: the band's two branches lie 1.5 meV apart. The edge is a valley away from the k-points at which time reversal makes them meet, so it has no linear coefficient.", "Spins at the conduction edge: the band's two branches lie within 1 meV of each other. Near Γ they have no splitting that is linear in k, or one with a coefficient under 0.05 eV Å. The fit gives about 0.013, which is too small to be resolved here.", "The remaining notes are on the crystal's structure and ground state.", "The crystal's relaxation began in space group P1 with 11 atoms in the primitive cell, and ended within 0.03 Å of the higher symmetry of space group Cm."]}, "run_times": {"this_property": ["r²SCAN+SOC single point with band energies (11 atoms, 72 k-points, with a search for the band edges over many further k-points): 57 s on 16 vCPUs (Intel Xeon)."]}}